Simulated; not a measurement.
{"formula": "PrBr2Cl", "space_group": "P2_1/m", "property": "refractive index and optical absorption", "method": {"name": "r²SCAN+rVV10 by independent particles, moved to HSE06's gap, without excitons, local fields, phonons or spin–orbit coupling", "program": "our DFT code", "known_error": "We have no test with 4f electrons held in the core, and in our tests on 54 other crystals with direct gaps over 1.2 eV, it missed the refractive index measured below the gap by 3% on average."}, "notes": ["The 4f electrons of Pr are held in the core, so every transition from or to them is missing, and the real crystal can absorb light below these onsets.", "The onsets rest on HSE06's gap, which is too narrow in such halides, and leave out excitons, which lower a real edge and so take back part of that error. In our tests on five, that gap lay from 1.5 eV under the measured edge of absorption to 0.3 above it.", "The remaining notes are on the crystal's structure and ground state.", "Pr is calculated as trivalent, with its 4f electrons held in the core, so their moment and levels are left out. Its PAW file is pslibrary's, regenerated with an added f projector that was set by agreement with VASP.", "The gap in r²SCAN+rVV10 is usually too narrow, but the 4f levels that are left out, above all Pr's and Tb's, can really lie inside a wide gap, and make the real one narrower still."], "values": {"refractive_index_at_long_wavelengths": 2.03, "electronic_permittivity": 4.12, "refractive_index_at_589_nm": 2.08, "refractive_index_at_589_nm_by_polarisation": {"at 28° from a": 2.05, "at 54° from c": 2.09, "along b": 2.11}, "birefringence_at_long_wavelengths": 0.059, "birefringence_at_589_nm": 0.065, "abbe_number": 27, "onset_of_direct_absorption_at_1_per_μm_eV": 4.95, "onset_above_band_gap_eV": 0.27, "onset_of_direct_absorption_at_10_per_μm_eV": 5.34, "direct_absorption_at_589_nm_per_μm": 0, "efficiency_of_an_ideal_solar_cell_0.5_μm_thick_by_direct_absorption_percent": 0.0}, "structure": {"cell": {"a": 7.54, "b": 4.389, "c": 7.716, "beta": 116.64}, "sites": [["Pr", "2e", 0.1641, 0.25, 0.3323], ["Br", "2e", 0.1262, 0.25, 0.911], ["Br", "2e", 0.5724, 0.25, 0.7068], ["Cl", "2e", 0.8169, 0.25, 0.4115]], "relaxed_in": "r²SCAN+rVV10", "starting_structure": "a calculated one from the Open Quantum Materials Database"}, "ground_state": {"method": "r²SCAN+rVV10", "program": "our DFT code", "energy_above_hull_meV_per_atom": 0, "magnetic_order_without_4f_moments": "none"}, "notes_on_the_results": {"notes": ["Every transition is moved up by 0.67 eV, which makes the least direct gap 4.69 eV, as in HSE06. That is also its band gap, to within 0.02 eV.", "The transition across r²SCAN+rVV10's least direct gap, at Γ, is forbidden or nearly so: its Kane energy 2|p|²/m is under 0.01 eV. The first transition at that point whose mean Kane energy is 1 eV or more lies 1.17 eV higher.", "Some polarisation reaches 1 per μm at 4.91 eV, and at 5.08 eV all of them do, a spread of 0.16 eV. The first polarisation lies at 54° from c and the last along b, 90° apart.", "Up to 12 eV, the mean ε₂, smoothed by 0.1 eV, has a peak of 8.3 at 7.2 eV."]}, "run_times": {"this_property": ["Our DFT code, HSE06 single point with band energies (8 atoms, 30 k-points, bands at 6 k-points): 60 s on 16 vCPUs (Intel Xeon).", "Our DFT code, r²SCAN+rVV10 single point with independent-particle optics (8 atoms, 80 k-points, 83 bands, k·p interpolation between the k-points): 63 s on 4 vCPUs (Intel Xeon).", "Our DFT code, r²SCAN+rVV10 single point with independent-particle optics (8 atoms, 80 k-points, 1 k-point for the optics, 31 empty bands): 32 s on 4 vCPUs (Intel Xeon).", "Together these used 22 vCPU-minutes."]}}